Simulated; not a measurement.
{"formula": "Ca8IrPd2", "space_group": "Cm", "property": "relaxed structure and formation energy", "method": {"name": "r²SCAN", "program": "our DFT code", "known_error": "On alloys and other crystals with few anions or none in our tests, it missed measured formation enthalpies by 0.05 eV per atom and volumes by 1.5% on average. Its competing phases and elements may have used any of our builds. Put on one zero, their energies agreed within 0.13 meV per atom in nine of ten, but about one magnetic run in fifty ended in another state."}, "notes": ["A learned potential took the relaxation's first steps, and DFT finished it. No distortion of lower symmetry was looked for, except any that an order of spins or orbitals brings, so the crystal may be unstable against one.", "The values with spin–orbit coupling rest on a further run, with no atom moved. All the others leave it out. In our tests on six compounds, our DFT code and VASP differed by 0.01 eV per atom on average in the coupling's effect on the formation energy.", "The hull is built from a list of measured and predicted phases of these elements, in the same method. Most of those were relaxed by a learned potential and then loosely by DFT, which in a few left the potential's cell as it was.", "In our tests the cohesive energies of 22 transition metals missed by 0.4 eV per atom on average, and a compound carries its elements' errors in proportion.", "The states at the Fermi level are averaged over about 0.1 eV.", "A label such as Ca1 counts that element's sites, in the structure's order.", "The formation energy is relative to fcc Ca, fcc Ir and fcc Pd (ferromagnetic in r²SCAN, unlike the real metal; the moments lower that metal by about 10 meV per Pd atom).", "Our list of phases has no other structure of this formula, so none was compared."], "structure": {"cell": {"a": 8.478, "b": 13.125, "c": 6.537, "beta": 112.89}, "sites": [["Ca", "2a", 0, 0, 0], ["Ca", "2a", 0.3122, 0, 0.6278], ["Ca", "4b", 0.1348, 0.3079, 0.7724], ["Ca", "4b", 0.3685, 0.3723, 0.3842], ["Ca", "4b", 0.4412, 0.1352, 0.1678], ["Ir", "2a", 0.6493, 0, 0.0146], ["Pd", "4b", 0.1897, 0.1872, 0.3663]], "relaxed_in": "r²SCAN", "before_relaxation": {"source": "a calculated one from the Alexandria database", "space_group": "Cm", "cell": {"a": 8.588, "b": 13.148, "c": 6.444, "beta": 112.4}, "sites": [["Ca", "2a", 0, 0, 0], ["Ca", "2a", 0.309, 0, 0.6251], ["Ca", "4b", 0.1382, 0.3045, 0.7824], ["Ca", "4b", 0.3647, 0.3721, 0.3878], ["Ca", "4b", 0.441, 0.1332, 0.172], ["Ir", "2a", 0.6479, 0, 0.0116], ["Pd", "4b", 0.1772, 0.1863, 0.3462]]}}, "values": {"formation_energy_eV_per_atom": -0.355, "energy_above_hull_meV_per_atom": 72, "cohesive_energy_eV_per_atom": 3.26, "band_gap_eV": 0.0, "states_at_fermi_level_per_eV_per_atom": 0.53, "unenhanced_sommerfeld_coefficient_mJ_per_K2_per_mol_of_atoms": 1.24, "density_g_per_cm3": 3.6, "volume_Å3_per_atom": 30.46, "magnetic_order": "none", "formation_energy_with_spin_orbit_eV_per_atom": -0.344, "band_gap_with_spin_orbit_eV": 0.0, "states_at_fermi_level_with_spin_orbit_per_eV_per_atom": 0.54, "dimensions_of_bonding": 3, "is_polar": true, "nearest_neighbours_Å": {"Ca–Pd": 2.84, "Ca–Ir": 2.93}, "neighbours": {"Ca1": "1 Ir at 3.01 Å, 2 Pd at 3.37 Å and 7 Ca at 3.54 to 3.92 Å", "Ca2": "2 Pd at 2.94 Å, 1 Ir at 2.99 Å and 4 Ca (2 at 3.57 and 2 at 3.72 Å)", "Ca3": "1 Ir at 2.95 Å, 2 Pd at 3.28 and 3.67 Å and 8 Ca at 3.56 to 3.87 Å", "Ca4": "2 Pd at 2.84 and 2.88 Å, 1 Ir at 2.93 Å and 8 Ca at 3.34 to 3.87 Å", "Ca5": "1 Ir at 2.94 Å, 2 Pd at 2.97 and 3.07 Å and 9 Ca at 3.34 to 3.99 Å", "Ir": "8 Ca at 2.93 to 3.01 Å [square antiprism]", "Pd": "8 Ca at 2.84 to 3.67 Å"}, "lowest_mixture_of_other_formulas": [{"formula": "Ca5Pd2", "space_group": "C2/c", "share_of_atoms": 0.636, "formation_energy_eV_per_atom": -0.484, "structure_is_from": "the Materials Project"}, {"formula": "Ca3Ir", "space_group": "Pnma", "share_of_atoms": 0.364, "formation_energy_eV_per_atom": -0.327, "structure_is_from": "Alexandria"}], "energy_above_that_mixture_meV_per_atom": 72}, "notes_on_the_results": {"notes": ["No lower state came from starting with parallel or opposed spins."]}, "run_times": {"relaxation_and_ground_state": ["The learned potential PET-MAD, first guess at the structure, which DFT may not use (11 atoms): 26 s on 4 vCPUs (Intel Xeon).", "Our DFT code, r²SCAN single point, 2 runs (11 atoms): 21 s (105 k-points, light settings) and 79 s (36 k-points, spin-polarised) on 4 vCPUs (Intel Xeon).", "Our DFT code, r²SCAN single point, 12 runs (11 atoms): from 11 s to 71 s (both of those: 105 k-points, spin-polarised, light settings) on 16 vCPUs, summing to 4.8 min.", "Our DFT code, r²SCAN relaxation (11 atoms, 120 k-points, 6 steps): 17 s on 16 vCPUs (AMD EPYC).", "Our DFT code, r²SCAN single point with band energies (11 atoms, 150 k-points, bands at 206 k-points): 25 s on 16 vCPUs (AMD EPYC).", "Our DFT code, r²SCAN single point with density of states (11 atoms, 75 k-points, 600-point k-mesh for the density of states): 16 s on 16 vCPUs (AMD EPYC).", "Our DFT code, r²SCAN+SOC single point with density of states (11 atoms, 75 k-points, 600-point k-mesh for the density of states): 54 s on 16 vCPUs (AMD EPYC).", "Together these used 1.9 vCPU-hours."]}}